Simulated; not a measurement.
{"formula": "Ga2O3", "space_group": "C2/m", "property": "point defect", "of": {"defect": "C on Ga's site", "site": ["Ga", "4i", 0.0905, 0, 0.2948]}, "method": {"name": "HSE06 supercell at one k-point, with the atoms relaxed from where r²SCAN left them after a search in PBEsol, and corrected for its size, with r²SCAN's changes of energy in a larger supercell of 160 atoms", "program": "VASP 6.6.1, with our DFT code for the band gap and the permittivities, and pydefect 0.10.1 for the correction", "known_error": "This sort of defect wasn't checked systematically, but donors' levels deeper than 0.1 eV were 0.3 eV from measured ones on average, and anion vacancies' 0.5 eV; those tests had no larger supercell and no relaxation in the hybrid. This method failed a later check on impurities of many sorts, though it would have passed without the cases in Ge. It missed 11 of 52 measured levels, and we allowed at most a fifth. With each missed one put at a band edge, it was off by 17% of the gap on average, and a guess of mid-gap by 24%. That leaves out 54 more, which it hadn't settled or hadn't been run for. Of the 33 in hosts other than Ge it missed 2, and was off by 9%, against that guess's 24%."}, "notes": ["A DX centre isn't ruled out, since the search has missed that deep state of charge −1 in other such donors. Only the nearest neighbours are listed, so longer bonds may be left out. An element's sites are numbered in the order in which the structure lists them.", "The remaining notes are on the crystal's structure and ground state.", "The gap in r²SCAN is typically 20 to 30% too narrow, by our tests."], "caution": "Some of these results are doubtful; see the notes after them.", "values": {"host_band_gap_eV": 4.21, "stable_charges": [1, 0], "further_charges_may_be_stable": true, "transition_levels": [{"charges": "+1/0", "above_valence_band_eV": 4.18, "below_conduction_band_eV": 0.03, "kind": "shallow donor"}]}, "structure": {"cell": {"a": 12.255, "b": 3.039, "c": 5.808, "beta": 103.81}, "sites": [["Ga", "4i", 0.0905, 0, 0.2948], ["Ga", "4i", 0.3413, 0, 0.1855], ["O", "4i", 0.1642, 0, 0.6092], ["O", "4i", 0.1733, 0, 0.0635], ["O", "4i", 0.4963, 0, 0.7562]], "relaxed_in": "r²SCAN", "starting_structure": "a measured one from the Crystallography Open Database"}, "ground_state": {"method": "r²SCAN", "program": "our DFT code", "energy_above_hull_meV_per_atom": 0, "magnetic_order": "none"}, "notes_on_the_results": {"notes": ["Charges from +1 to −1 were calculated, in a supercell of 80 atoms whose images lie 9.5 Å apart. There, at one mean-value k-point, away from Γ, VASP relaxed 27 defect structures with PBEsol, and then, with r²SCAN, the best at each charge that the defect held. A relaxation stops, often at its first step in the second functional, once it is predicted to gain under 4 meV more in the first or 8 meV in the second, and that gain is counted. One that runs out of steps may have up to 50 meV left. The size correction (after Kumagai and Oba) uses a static permittivity of 10.0 to 12.4 by axis. Each of two sites of Ga had its own search through the charges. The numbers here are for the site Ga1, on which the defect costs least in r²SCAN, to within 0.05 eV, at a charge of +1.", "VASP then relaxed the perfect cell and three of the defect's structures in HSE06, on the same lattice. The perfect cell's atoms moved by up to 0.01 Å, which gained 0.03 eV, and the defect's structures were given the same moves beforehand. The valence-band top is the perfect cell's highest level, moved by r²SCAN's step from its k-point to the true top. The gap of 4.21 eV is HSE06's by our DFT code on r²SCAN's structure, plus the 0.03 eV by which relaxing widened it at the cell's k-point.", "With r²SCAN, VASP also relaxed the states that are stable or nearly so in a larger supercell, of 160 atoms whose images lie 12.2 Å apart, and corrected them likewise. That changed their energies by +0.11 eV at +1. HSE06 wasn't run in that cell, and its energies at those charges are given the same changes.", "As the Fermi level rises through the gap, the defect's charge goes from +1 to 0. (+1/0) is shallow: no deeper state of its electron was found, and a hydrogen-like model with a calculated band mass of 0.26 free-electron masses binds it by roughly 0.03 eV. No negative state was found to be stable in the gap (though the crossing (+1/−1) lies only 0.40 eV inside the conduction band).", "Counting from the valence-band top, the study from r²SCAN's energies, in HSE06's gap of 4.18 eV on r²SCAN's structure, has (+1/0) shallow, about 0.03 eV from the conduction-band bottom by a hydrogen-like model.", "At a charge of +1, it has 3 O at 1.27 to 1.31 Å, where Ga had 4 O at 1.83 to 1.86 Å, and lies 0.5 Å off the site.", "In HSE06 some of the charge is in a band at a charge of 0, so that state is left out.", "The defect's own relaxation in HSE06 gained 0.02 eV at +1 and 0.03 eV at −1.", "The levels on the other site are only for information, and are from r²SCAN's energies in the first supercell, counted from HSE06's valence-band top. On Ga2 it costs 1.59 eV more in mid-gap, and has (+1/0) at 3.49 eV.", "These further numbers aren't settled. A state at a charge of 0 isn't counted, since some of the charge is in a band. If it is counted, then by HSE06's own states, at +1, 0 and −1, (+1/0) lies 0.41 eV inside the conduction band. The energy of so spread an electron depends on the cell. At its one k-point, the perfect crystal's lowest empty level lies 0.88 eV above the conduction-band bottom, and the electron gains up to 0.16 eV by exchange with itself.", "A shallow level's depth isn't the hybrid's own, since the model takes its mass and permittivity from the study in r²SCAN. HSE06 often makes so wide a gap too narrow, by a few tenths of an eV or, in the widest, by over 2 eV, so levels may lie further from one edge or both than is given, and one just inside the true gap may be missed."]}, "run_times": {"this_property": ["Our DFT code, r²SCAN single point (10 atoms, 96 k-points): 14 s on 4 vCPUs (Intel Xeon).", "Our DFT code, HSE06 single point with band energies (10 atoms, 72 k-points, bands at 5 k-points): 32 s on 16 vCPUs (Intel Xeon).", "Our DFT code, r²SCAN single point with band energies (10 atoms, 200 k-points, bands at 4 k-points): 5 s on 4 vCPUs (Intel Xeon).", "Our DFT code, r²SCAN DFPT Γ-point phonons, permittivity and Born charges with their ground state (10 atoms, 96 k-points, 96-point k-mesh for the density and further k-points of its own for the field's response): 20 s on 16 vCPUs (Intel Xeon).", "pydefect, finite-size charge corrections, 39 runs: 2 to 4 s each on 4 vCPUs (AMD EPYC), summing to 91 s.", "Its runs, timed or not, include those on the perfect crystal, and the semilocal search for the defect's structures."]}}